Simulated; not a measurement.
{"formula": "ScNbNi2Sn2", "space_group": "R3m", "property": "Seebeck coefficient against doping and temperature", "of": {"carriers": "holes"}, "method": {"name": "Boltzmann equation at a constant relaxation time, on r²SCAN's bands with spin–orbit coupling", "program": "The DFT code and BoltzTraP2 26.3.1", "known_error": "In our tests on 18 doped crystals with gaps under 1 eV in r²SCAN, it missed 76 measured coefficients by 24 μV/K in the median, and nine in ten by under 100."}, "notes": ["In an intermetallic compound of a transition metal, HSE06 can make the gap far too wide.", "The undoped values hang on the gap, and the coefficient above all on the assumption that electrons and holes have the same relaxation time. At 300 K they hold only for a perfect crystal, since a real one's defects can outnumber so few carriers.", "Each mass is that of one parabolic band with as many holes and the same conductivity or Seebeck coefficient. Those are of the holes alone, and count the undoped crystal's own among them.", "The values without an axis are for grains of all orientations side by side.", "While one sign of carrier conducts, the coefficient depends on how the relaxation time changes with energy, and not on its length. The second set of values has scattering in proportion to the density of states, which in doped crystals missed measurements by more, nearly always falling short, and sometimes had the wrong sign.", "Doping only moves the Fermi level in the static crystal's bands, which is crude at 10²¹ per cm³. Phonon drag and polarons are left out, and whether the crystal can be so doped or so heated isn't calculated.", "The remaining notes are on the crystal's structure and ground state.", "In an intermetallic compound, boride, carbide or silicide of a transition metal, the gap in r²SCAN can be too wide as well as too narrow."], "caution": "Some of these results are doubtful; see the notes after them.", "values": {"net_doping_per_cm3": [1e+18, 1e+19, 1e+20, 1e+21], "seebeck_coefficient_microvolt_per_K": {"300 K": [601, 405, 225, 80], "600 K": [-72, 408, 316, 138], "900 K": [-132, -57, 287, 178]}, "seebeck_coefficient_with_scattering_by_density_of_states_microvolt_per_K": {"300 K": [501, 306, 138, 56], "600 K": [-64, 346, 245, 97], "900 K": [-141, -77, 227, 129]}, "seebeck_coefficient_by_axis_microvolt_per_K": {"a": {"300 K": [604, 408, 228, 81], "600 K": [36, 436, 316, 135], "900 K": [-61, 18, 303, 172]}, "c": {"300 K": [553, 357, 175, 79], "600 K": [-528, -8, 317, 210], "900 K": [-390, -372, 68, 267]}}, "conductivity_over_relaxation_time_1e18_per_ohm_m_s": {"300 K": [0.019, 0.19, 1.8, 16], "600 K": [0.1, 0.19, 1.7, 15], "900 K": [0.96, 0.93, 1.7, 14]}, "conductivity_over_relaxation_time_by_axis_1e18_per_ohm_m_s": {"a": {"300 K": [0.027, 0.27, 2.6, 24], "600 K": [0.12, 0.27, 2.4, 22], "900 K": [1.1, 1.1, 2.4, 20]}, "c": {"300 K": [0.0031, 0.03, 0.26, 1.2], "600 K": [0.059, 0.035, 0.19, 1.7], "900 K": [0.63, 0.53, 0.35, 2.3]}}, "undoped_seebeck_coefficient_microvolt_per_K": {"300 K": -286, "600 K": -188, "900 K": -140}, "undoped_seebeck_coefficient_with_scattering_by_density_of_states_microvolt_per_K": {"300 K": -41, "600 K": -169, "900 K": -148}, "undoped_seebeck_coefficient_by_axis_microvolt_per_K": {"a": {"300 K": -107, "600 K": -85, "900 K": -70}, "c": {"300 K": -894, "600 K": -548, "900 K": -392}}, "undoped_conductivity_over_relaxation_time_1e18_per_ohm_m_s": {"300 K": 0.00027, "600 K": 0.11, "900 K": 0.97}, "undoped_conductivity_over_relaxation_time_by_axis_1e18_per_ohm_m_s": {"a": {"300 K": 0.00032, "600 K": 0.12, "900 K": 1.1}, "c": {"300 K": 0.00019, "600 K": 0.071, "900 K": 0.64}}, "undoped_carriers_of_each_sign_per_cm3": {"300 K": 5200000000000000.0, "600 K": 2.2e+18, "900 K": 2.2e+19}, "fermi_level_below_the_valence_band_top_eV": {"300 K": [-0.11, -0.05, 0.02, 0.14], "600 K": [-0.23, -0.16, -0.04, 0.12], "900 K": [-0.24, -0.23, -0.12, 0.08]}, "conductivity_mass_in_electron_masses": {"300 K": [1.5, 1.5, 1.5, 1.7], "600 K": [1.7, 1.7, 1.7, 1.9], "900 K": [1.9, 1.9, 1.9, 2.0]}, "seebeck_mass_in_electron_masses": {"300 K": [2.3, 2.3, 2.6, 2.8], "600 K": [2.7, 2.7, 2.7, 2.7], "900 K": [2.7, 2.7, 2.7, 2.6]}, "highest_power_factor_over_relaxation_time_1e10_W_per_m_K2_s": {"300 K": 13, "600 K": 29, "900 K": 44}, "doping_at_that_power_factor_per_cm3": {"300 K": 4e+20, "600 K": 8e+20, "900 K": 1e+21}, "seebeck_coefficient_at_that_power_factor_microvolt_per_K": {"300 K": 129, "600 K": 157, "900 K": 178}, "gap_of_these_bands_eV": 0.5}, "structure": {"cell": {"a": 4.255, "c": 20.932}, "sites": [["Sc", "3a", 0, 0, 0], ["Nb", "3a", 0, 0, 0.4976], ["Ni", "3a", 0, 0, 0.3787], ["Ni", "3a", 0, 0, 0.8703], ["Sn", "3a", 0, 0, 0.2492], ["Sn", "3a", 0, 0, 0.7491]], "relaxed_in": "r²SCAN", "starting_structure": "a calculated one from the Materials Project"}, "ground_state": {"method": "r²SCAN", "program": "dft", "energy_above_hull_meV_per_atom": 0, "magnetic_order": "none"}, "notes_on_the_results": {"notes": ["The undoped crystal's own electrons and holes change the coefficient by 10 μV/K or more up to 10¹⁹ per cm³ at 600 K and up to 10²⁰ at 900 K, and the second set's often at heavier doping and lower temperature too. Those values, of which some even have their sign reversed, hang on the gap, and on giving electrons and holes the same relaxation time. HSE06 gives these bands a gap of 0.60 eV.", "The bands have a gap of 0.50 eV, against a gap of 0.54 eV without spin–orbit coupling.", "Within 0.3 eV of their top, the valence bands have maxima at the zone-boundary point k = (0, 0, 1.5) (one valley), at the zone-boundary point k = (0, 0, 1.5) (one valley, 0.08 eV lower) and at Γ (one valley, 0.25 eV lower). Here k is in the reciprocal axes of the conventional cell. Valleys with a barrier of under 15 meV between them count as one. Where two bands cross, the interpolation can make the crossing look like a valley.", "The sums count the calculated bands' states within 1.2 eV of the band edges, with BoltzTraP2's limit on the Fermi function's argument (fd._FD_XMAX) set to 60. For the second set, our script finds the mean squared velocity at each energy in bins of 0.005 meV, on up to eight randomly shifted k-meshes.", "BoltzTraP2 interpolated the bands from 302 k-points that symmetry leaves distinct, and misses further points near the edges by about 1 meV. As a check, the sums were repeated with those further points in the interpolation, with other random shifts. That changes the given tables of Seebeck coefficients and conductivities by 3% or less, with a coefficient's size taken as at least 86 μV/K and at most 500.", "The highest power factor is sought among the dopings of 10¹⁷ to 10²¹ per cm³ that give the coefficient the carriers' own sign, and leave the Fermi level within 0.5 eV of the gap. At 900 K it is still rising at one of those limits."]}, "run_times": {"this_property": ["r²SCAN+SOC single point with band energies, 3 runs (6 atoms, 196 k-points): from 14 s (bands at 48 k-points) to 21 s (bands at 159 k-points) on 16 vCPUs (AMD EPYC), summing to 54 s.", "BoltzTraP2, band interpolation and Boltzmann transport, 2 runs (6 atoms, 16 bands): 32 s (342 irreducible k-points) and 34 s (302 irreducible k-points) on 4 vCPUs (AMD EPYC).", "BoltzTraP2, band interpolation and search for valleys (6 atoms, 16 bands, 302 irreducible k-points): 4 s on 4 vCPUs (Intel Xeon).", "Together these used 19 vCPU-minutes."]}}